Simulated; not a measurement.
{"material": "amorphous Si₆₅Ca₁₉La₁₆ oxynitride with 38% N", "family": "silicate glasses and oxynitrides", "design": {"base": "Si", "second": "Ca", "second_percent": 19, "third": "La", "third_percent": 16, "fourth": null, "fourth_percent": 0, "nitrogen": 38}, "nominal_atomic_percent": {"Ca": 7.74, "La": 6.52, "N": 22.51, "O": 36.73, "Si": 26.49}, "method": "One cell of this glass, which learned potentials quenched from the melt and DFT then relaxed. One cell's values scatter about the glass's. Springs kept the hot anions from pairing. So fast a quench leaves more disorder than a real glass has, and the composition may really crystallise or unmix. VASP then calculated the cells in r²SCAN+rVV10 at one k-point, without spin. A cell counts as relaxed if no force is over 0.15 eV/Å. A learned potential proposes how the ions follow a strain or a field, and directions in which it slides are pinned. That can leave one cell's modulus a fifth too high. The moduli are Voigt's averages, an upper bound. Neighbours are counted within 1.32 times the cation's usual distance to its three nearest anions, and their means are over the cations. The mean bond length averages each kind of bond's median. The formation energy is from the elements' crystals and molecules, whose runs had their own cutoff and k-meshes, with no correction. The electrons' responses are plain r²SCAN's. The spectrum is of independent electrons on a finer mesh, with the empty bands raised by HSE06's shift. Tauc's line is fitted where α is 30,000 to 200,000 per cm, and no gap is given where it ends well below the cells' lowest transitions. The index is at 633 nm, from ε∞ in a finite field, with that spectrum's dispersion.", "check_against_measurements": {"summary": "Against measurements on dense films and bulk glasses of oxides and oxynitrides, this method's mean error, and its root-mean-square error in a change, were: density 1% low and 5% (45 cases); Young's modulus 18% low and 21% (29 cases); index 1% high and 3% (34 cases); dielectric constant κ 3% low and 37% (76 cases); Tauc gap 13% low and 23% (31 cases, and 1 with no value). Over amorphous materials of all sorts, they were 1% high and 2% for 50 bond lengths, and 1% high and 13% for 53 coordination numbers. No formation energy or thermal conductivity was compared.", "properties": {"density": {"bar": "met", "least_change_taken_as_resolved": "12%"}, "Young's modulus": {"bar": "missed, with an error in a change of 21% (23% among films), against a bar of 11% and 64% for predicting no change", "least_change_taken_as_resolved": "26%"}, "refractive index": {"bar": "missed, with an error in a change of 4.1% among films, against a bar of 3.5% and 19% for predicting no change", "least_change_taken_as_resolved": "7%"}, "dielectric constant κ": {"bar": "missed, with an error in a change of 37% (45% among films), against a bar of 15% and 90% for predicting no change", "least_change_taken_as_resolved": "45%"}, "Tauc gap": {"bar": "missed, with an error in a change of 23%, against a bar of 9% and 39% for predicting no change", "least_change_taken_as_resolved": "26%"}, "mean bond length": {"bar": "missed, with an error in a change of 2.7% among films, against a bar of 2% and 22% for predicting no change", "least_change_taken_as_resolved": "4%"}, "mean coordination number": {"bar": "missed, with an error in a change of 13% (15% among films), against a bar of 10% and 69% for predicting no change", "least_change_taken_as_resolved": "17%"}}}, "atoms_in_the_cell": {"Ca": 8, "La": 7, "N": 23, "O": 38, "Si": 27}, "density_g_per_cm3": 3.504, "youngs_modulus_gpa": 101.603, "mean_coordination": 5.0, "mean_bond_length_angstrom": 2.089, "formation_energy_ev_per_atom": -2.433, "bulk_modulus_gpa": 74.541, "shear_modulus_gpa": 39.912, "failures": [], "structure_from_the_learned_potential": {"cubic_cell_side_angstrom": 11.218, "positions_angstrom": {"Ca": [[6.172, 3.364, 3.524], [8.488, 2.309, 0.564], [4.543, 10.861, 8.769], [8.764, 0.54, 5.832], [3.01, 6.445, 2.375], [10.709, 7.352, 4.991], [5.682, 9.867, 5.119], [2.276, 5.246, 6.566]], "La": [[1.819, 1.44, 11.196], [9.401, 4.013, 6.009], [2.271, 9.41, 6.359], [0.218, 8.211, 1.82], [7.8, 7.477, 2.077], [7.898, 6.016, 8.731], [11.058, 4.875, 10.281]], "N": [[7.769, 10.778, 3.962], [9.603, 8.532, 3.192], [10.289, 3.674, 0.735], [6.156, 1.513, 10.273], [9.217, 9.444, 5.859], [3.848, 6.051, 0.129], [4.93, 8.549, 11.208], [2.207, 1.064, 6.334], [6.6, 1.355, 1.957], [8.862, 0.606, 10.183], [3.483, 5.106, 4.457], [7.113, 9.698, 1.455], [4.151, 7.917, 4.267], [2.258, 3.711, 10.763], [4.972, 0.991, 6.3], [6.717, 6.398, 11.198], [3.549, 10.636, 4.463], [2.927, 3.471, 7.728], [4.795, 10.906, 0.559], [6.171, 5.797, 4.69], [2.873, 8.973, 2.004], [9.906, 4.516, 3.521], [4.634, 3.971, 9.999]], "O": [[0.024, 0.063, 0.276], [2.5, 10.119, 10.942], [1.338, 3.556, 3.796], [3.14, 4.1, 2.058], [5.302, 6.965, 9.036], [10.572, 1.899, 5.923], [4.648, 9.076, 7.313], [9.758, 6.302, 1.336], [1.219, 6.567, 0.136], [0.4, 8.81, 10.006], [0.242, 8.241, 6.942], [9.449, 4.551, 8.3], [0.261, 5.198, 5.529], [7.234, 3.926, 10.39], [0.776, 1.804, 8.207], [7.341, 2.392, 5.752], [7.316, 8.199, 4.507], [6.228, 3.082, 7.994], [11.19, 10.803, 6.922], [4.189, 6.563, 6.596], [2.203, 10.163, 8.452], [9.549, 9.348, 8.504], [2.384, 5.603, 9.02], [5.47, 4.225, 1.276], [7.877, 4.531, 1.716], [6.645, 10.18, 9.852], [3.132, 1.263, 9.201], [9.651, 7.039, 9.768], [1.507, 8.787, 4.205], [9.058, 0.269, 1.624], [2.76, 7.923, 9.615], [0.836, 6.206, 3.16], [3.694, 2.321, 4.16], [4.1, 2.21, 0.773], [9.5, 9.296, 0.003], [8.658, 6.288, 5.97], [7.172, 0.684, 7.864], [6.63, 7.397, 6.939]], "Si": [[10.032, 8.583, 9.842], [5.421, 1.25, 0.724], [3.078, 4.059, 9.288], [4.546, 6.355, 4.875], [3.864, 3.968, 0.485], [6.084, 9.794, 0.171], [1.887, 9.276, 9.701], [0.484, 1.118, 6.737], [5.964, 3.076, 9.602], [3.709, 9.579, 0.724], [6.769, 4.826, 0.522], [10.319, 9.391, 7.059], [5.097, 7.553, 7.531], [3.609, 0.968, 5.22], [9.677, 10.977, 0.165], [2.953, 3.735, 3.653], [0.31, 4.839, 3.896], [6.298, 1.833, 6.885], [2.443, 1.91, 7.888], [7.23, 6.838, 5.459], [2.514, 6.511, 10.41], [7.373, 0.444, 9.531], [5.177, 6.94, 10.731], [7.548, 11.136, 2.309], [8.634, 9.338, 4.31], [9.631, 4.732, 1.858], [3.071, 9.147, 3.664]]}}, "structure_relaxed_by_dft": {"cubic_cell_side_angstrom": 11.221, "positions_angstrom": {"Ca": [[6.167, 3.416, 3.487], [8.461, 2.312, 0.564], [4.592, 10.814, 8.793], [8.787, 0.532, 5.864], [2.981, 6.44, 2.365], [10.742, 7.384, 4.977], [5.672, 9.879, 5.087], [2.241, 5.278, 6.592]], "La": [[1.812, 1.396, 11.095], [9.415, 4.01, 6.017], [2.272, 9.413, 6.37], [0.21, 8.251, 1.796], [7.814, 7.47, 2.072], [7.897, 6.048, 8.723], [11.058, 4.859, 10.261]], "N": [[7.771, 10.794, 3.984], [9.607, 8.564, 3.177], [10.242, 3.69, 0.698], [6.18, 1.516, 10.293], [9.257, 9.434, 5.848], [3.842, 6.059, 0.126], [4.938, 8.558, 11.213], [2.217, 1.052, 6.336], [6.598, 1.364, 1.959], [8.902, 0.616, 10.181], [3.462, 5.116, 4.457], [7.1, 9.705, 1.498], [4.142, 7.928, 4.275], [2.25, 3.694, 10.753], [4.978, 0.979, 6.279], [6.715, 6.41, 11.192], [3.534, 10.644, 4.44], [2.913, 3.484, 7.716], [4.797, 10.909, 0.557], [6.154, 5.807, 4.668], [2.858, 8.955, 1.999], [9.905, 4.501, 3.51], [4.628, 3.971, 10.0]], "O": [[0.045, 11.219, 0.328], [2.501, 10.105, 10.953], [1.332, 3.561, 3.8], [3.142, 4.11, 2.052], [5.301, 6.97, 9.032], [10.592, 1.902, 6.024], [4.641, 9.075, 7.311], [9.76, 6.32, 1.357], [1.206, 6.591, 0.131], [0.391, 8.833, 10.0], [0.262, 8.227, 6.969], [9.439, 4.575, 8.29], [0.253, 5.208, 5.524], [7.23, 3.928, 10.389], [0.861, 1.738, 8.292], [7.369, 2.389, 5.766], [7.326, 8.21, 4.508], [6.214, 3.069, 7.993], [11.196, 10.791, 6.973], [4.165, 6.567, 6.594], [2.212, 10.196, 8.468], [9.528, 9.321, 8.501], [2.365, 5.601, 9.031], [5.467, 4.227, 1.265], [7.864, 4.556, 1.728], [6.679, 10.184, 9.88], [3.27, 1.265, 9.157], [9.656, 7.033, 9.792], [1.496, 8.794, 4.217], [9.052, 0.277, 1.626], [2.76, 7.93, 9.605], [0.823, 6.218, 3.157], [3.68, 2.317, 4.148], [4.092, 2.208, 0.764], [9.482, 9.3, 0.003], [8.649, 6.281, 5.954], [7.164, 0.677, 7.878], [6.615, 7.387, 6.926]], "Si": [[10.027, 8.583, 9.851], [5.419, 1.253, 0.727], [3.077, 4.057, 9.28], [4.53, 6.359, 4.865], [3.857, 3.951, 0.479], [6.096, 9.796, 0.193], [1.887, 9.28, 9.7], [0.514, 1.098, 6.804], [5.957, 3.073, 9.605], [3.717, 9.578, 0.734], [6.769, 4.836, 0.513], [10.331, 9.375, 7.072], [5.086, 7.548, 7.527], [3.61, 0.964, 5.206], [9.686, 10.984, 0.178], [2.946, 3.741, 3.65], [0.296, 4.843, 3.889], [6.299, 1.827, 6.88], [2.52, 1.896, 7.871], [7.221, 6.836, 5.445], [2.507, 6.522, 10.414], [7.397, 0.452, 9.547], [5.172, 6.948, 10.732], [7.547, 11.152, 2.33], [8.641, 9.353, 4.311], [9.628, 4.739, 1.852], [3.06, 9.145, 3.659]]}}, "run_times": ["melt and quench on the learned potential PET-MAD-S 1.6 (with VASP's single points, to correct its pressure), 6 runs (98 to 103 atoms): 8,513 to 9,516 s each on 4 vCPUs (AMD EPYC).", "r²SCAN+rVV10 relaxation in VASP, 6 runs (98 to 103 atoms): 309 to 1,282 s each on 16 vCPUs (AMD EPYC, Intel Xeon).", "r²SCAN response to a field in VASP, 4 runs (98 to 103 atoms): 1,578 to 2,744 s each on 16 vCPUs (AMD EPYC, Intel Xeon).", "r²SCAN response to a field in VASP (again, by damped steps, as the Born charges had missed their sum rule), 2 runs (98 atoms): 2,546 to 3,207 s each on 16 vCPUs (AMD EPYC).", "r²SCAN+rVV10 force constants in VASP, 4 runs (98 to 103 atoms): 506 to 851 s each on 16 vCPUs (AMD EPYC, Intel Xeon).", "r²SCAN+rVV10 elastic constants in VASP, 6 runs (98 to 103 atoms): 897 to 1,865 s each on 16 vCPUs (AMD EPYC).", "HSE06 levels in VASP, 4 runs (98 to 103 atoms): 163 to 358 s each on 16 vCPUs (AMD EPYC, Intel Xeon).", "r²SCAN optical spectrum in VASP, 4 runs (98 to 103 atoms): 722 to 1,026 s each on 16 vCPUs (AMD EPYC, Intel Xeon)."]}